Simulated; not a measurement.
{"formula": "Na2Cu3Ge4O12", "space_group": "P-1", "property": "band gap", "method": {"name": "HSE06, without phonons or spin–orbit coupling", "program": "dft", "known_error": "In our tests on nine magnetic oxides of copper, HSE06's gap was always wider than the measured one, by 1.4 eV on average."}, "notes": ["The least direct gap is taken within one spin.", "Excitations within a partly filled d shell can absorb light far below this gap.", "Coordinates of k are in the reciprocal axes of the conventional cell.", "The remaining notes are on the crystal's structure and ground state.", "r²SCAN can choose the wrong magnetic order, or give one to a crystal that really has none."], "caution": "The crystal's structure or ground state is in some doubt; see the notes after the results.", "structure": {"cell": {"a": 5.49, "b": 6.261, "c": 7.665, "alpha": 87.75, "beta": 77.62, "gamma": 87.68}, "sites": [["Na", "2i", 0.0892, 0.2467, 0.5949], ["Cu", "1a", 0, 0, 0], ["Cu", "2i", 0.4934, 0.8386, 0.1785], ["Ge", "2i", 0.2447, 0.3964, 0.1823], ["Ge", "2i", 0.3072, 0.7804, 0.6275], ["O", "2i", 0.0632, 0.5964, 0.6802], ["O", "2i", 0.2344, 0.9927, 0.7749], ["O", "2i", 0.2678, 0.171, 0.0517], ["O", "2i", 0.2789, 0.6528, 0.0922], ["O", "2i", 0.298, 0.8826, 0.4159], ["O", "2i", 0.4163, 0.3619, 0.3559]], "relaxed_in": "r²SCAN", "starting_structure": "a measured one from the Crystallography Open Database"}, "values": {"band_gap_eV": 3.9, "gap_type": "between opposite spins", "valence_top_at": "zone-boundary point k = (0.5, 0.5, 0.5)", "conduction_bottom_at": "zone-boundary point k = (0.5, 0.5, 0.5)", "least_direct_gap_eV": 3.92, "least_direct_gap_at": "Γ", "sizes_of_the_largest_moments_within_atomic_spheres_μB": {"Cu": 0.76}}, "ground_state": {"method": "r²SCAN", "program": "dft", "energy_above_hull_meV_per_atom": 32, "band_gap_eV": 1.5, "magnetic_order": "ferrimagnetic", "kind_of_order_is_decided_in_this_method": false}, "notes_on_the_results": {"notes": ["The valence top is in the majority spin, and the conduction bottom in the other.", "The remaining notes are on the crystal's structure and ground state.", "The magnetic order is undecided, since the lowest states are too close to rank with confidence.", "The gap depends on the order: in r²SCAN and on the same k-points, another state, with opposed spins and no net moment, has a gap that is 0.14 eV wider."]}, "run_times": {"this_property": ["HSE06 single point with band energies (21 atoms, 32 k-points, bands at 9 k-points, spin-polarised): 82 s on 16 vCPUs (AMD EPYC)."]}}